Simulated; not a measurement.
{"material": "amorphous SiO₂/largely crystalline HfO₂ with an oxide layer of 50% Be and 50% Nb", "family": "dipole layers between amorphous silica and largely crystalline hafnia", "design": {"dopant": "Nb", "codopant": "Be", "share": 50}, "added_cations_1e14_per_cm2": {"Be": 3.63, "Nb": 3.63}, "method": "Learned potentials made this structure. NEP89 quenched the two films, and PET-MAD relaxed them, and then, with every mass set to 25 u, melted the middle of the stack at 5000 K, held it at 3200 K for 4.5 ps, cooled it to 1400 K in 9 ps and then to 100 K, and relaxed it. r²SCAN at 500 eV (PAW, Γ point, dipole correction) then relaxed it for up to 12 steps, towards 0.12 eV/Å. Atoms tagged 0 stayed where the potentials put them, and those tagged 2 moved as one body. The undoped stacks' and crystalline oxides' values were calculated beforehand in the DFT code, with the same PAW files. A threshold shift is the vacuum step of a blank, which is the same stack with a layer of HfO₂, less this stack's.", "check_against_measurements": "This method missed its check: for six elements, differences between mean shifts were 0.32 V off, where 0.25 was allowed and predicting no change gives 0.44. That supports a large change's direction, and not its size. The other quantities are unchecked. No measured shift was compared for Be. No measured shift was compared for Nb.", "limits": "There is no silicon channel, gate metal or fixed charge, and the layer was put at the interface by hand. The potentials have no explicit long-range electrostatics. PET-MAD's energies favour large dipoles more than r²SCAN's do, so it probably exaggerates differences between layers. The slab's free faces can set its gap. The melt's height is fixed by an assumed volume for each oxide, which the added thickness mostly repeats.", "note": "This is one small glass. Its step scatters from glass to glass by 0.6 to 1.2 V, depending on the layer, so only the mean of many is a prediction. A state's shares are as the DFT code divides it among the atoms, and another division would give other shares.", "zero_of_the_shifts": "The blank only adds HfO₂ to HfO₂, which should shift nothing, yet its vacuum step lies 0.26 ± 0.05 V from that of the stack with no layer, for an unknown cause. So the zero of these shifts is unsure by about that much, and those from the blank were mostly more negative than the measured ones. This layer's mean shift is negative from the blank and positive from the stack with no layer, so the calculation doesn't show which way it moves a threshold.", "threshold_shift_of_all_cells_V": {"mean": -0.103, "standard_error": 0.074, "cells": 126, "mean_from_the_stack_with_no_layer": 0.166}, "r2SCAN": {"vacuum_step_hafnia_less_silica_eV": -1.274, "slab_gap_eV": 3.31, "highest_filled_state_shares": {"O": 0.94, "Si": 0.0, "Hf": 0.05, "Be": 0.0, "Nb": 0.0}, "lowest_empty_state_shares": {"O": 0.31, "Si": 0.01, "Hf": 0.02, "Be": 0.01, "Nb": 0.65}, "threshold_shift_V": 0.39, "largest_force_left_eV_per_angstrom": 0.111, "dopants": {"Be": {"effective_coordination_number": 2.87, "oxygen_bond_angstrom": 1.534, "share_of_its_oxygens_on_Si": 0.67, "share_of_its_oxygens_on_Hf": 0.22}, "Nb": {"effective_coordination_number": 4.82, "oxygen_bond_angstrom": 1.934, "share_of_its_oxygens_on_Si": 0.3, "share_of_its_oxygens_on_Hf": 0.6}}, "Si_O_Si_bridges": 42, "oxygens_on_one_Si": 12, "O_O_bonds": 0}, "structure_from_the_learned_potentials": {"cell_angstrom": [10.5, 10.5, 29.0], "elements": "O Si O O O O Si O O O Si O O Si O O Si Si Si O O Si O O O Si Si O Si O O O Si O O Si Si O O Si O Si O Si O O O O Si Si O O Si O O Si O O Si O O O O O O O Si O O O Si O O O Hf O O O O O Hf O O Hf O O Hf O O O Hf O O O Hf O O O Hf O Hf O O O O O O O O O O O Hf O O Hf Hf Hf O O Hf O O Hf Hf Hf Hf Hf Hf Hf O O O Hf Hf Hf O O O O O O Hf O Be O Nb Be O O Be O O O O O O Nb Nb Nb Be O O O O O", "tags": "0100100010110011011101001011001101001001100010000001001000010111011011111122122211121122122121122121112221121222221121222221212221111111211112121111111111111111111111", "positions_angstrom": [[7.891, 5.193, 6.489], [9.209, 2.24, 10.794], [6.822, 0.282, 8.218], [1.609, 0.13, 8.169], [2.224, 4.256, 11.46], [0.536, 1.276, 6.047], [8.693, 3.921, 7.153], [8.406, 7.182, 8.19], [2.291, 0.89, 10.158], [0.491, 7.145, 8.082], [8.577, 4.966, 10.13], [7.937, 1.697, 9.968], [2.058, 3.404, 5.539], [9.74, 7.282, 9.129], [9.782, 6.009, 10.132], [6.845, 8.595, 10.05], [4.563, 2.6, 8.427], [3.262, 10.024, 10.147], [2.135, 5.901, 11.559], [7.205, 5.803, 10.265], [5.439, 8.671, 7.922], [8.93, 1.279, 13.662], [3.94, 5.146, 5.4], [1.858, 6.798, 5.809], [2.322, 6.433, 10.053], [4.308, 0.776, 6.099], [6.283, 7.134, 10.555], [0.512, 9.057, 12.666], [6.03, 9.64, 9.072], [7.02, 7.79, 6.016], [7.462, 0.572, 13.362], [3.44, 2.146, 12.429], [7.302, 1.797, 8.485], [10.015, 8.384, 10.316], [4.41, 7.724, 5.654], [0.564, 7.515, 6.486], [10.217, 7.805, 11.894], [9.622, 7.086, 5.858], [4.414, 2.258, 5.35], [3.608, 3.375, 11.377], [4.566, 0.141, 13.712], [1.221, 1.483, 8.971], [6.127, 2.892, 8.525], [3.434, 6.524, 6.136], [6.154, 7.106, 12.181], [3.928, 3.719, 7.473], [5.436, 10.142, 5.741], [4.317, 1.161, 7.69], [8.194, 6.815, 6.61], [3.628, 3.622, 5.884], [8.135, 2.38, 7.201], [0.781, 6.578, 12.123], [0.884, 2.815, 6.468], [3.536, 6.479, 7.746], [10.41, 1.908, 9.768], [1.424, 10.497, 6.547], [8.848, 4.271, 8.714], [2.868, 0.084, 5.811], [5.616, 8.594, 6.305], [8.871, 3.788, 11.196], [0.703, 9.109, 6.228], [8.823, 7.469, 12.582], [4.848, 4.333, 11.816], [4.865, 10.374, 9.937], [10.112, 3.799, 6.38], [3.925, 2.834, 9.886], [3.427, 7.202, 9.182], [1.507, 2.741, 7.984], [4.838, 6.922, 9.924], [9.549, 1.502, 12.177], [3.28, 1.169, 13.688], [3.026, 8.773, 9.09], [4.947, 3.886, 18.208], [3.231, 8.778, 19.551], [10.093, 0.66, 22.121], [8.346, 10.043, 21.834], [10.096, 0.899, 19.968], [6.594, 9.721, 23.645], [8.344, 7.32, 21.642], [8.341, 2.07, 21.634], [5.272, 7.719, 16.203], [3.074, 3.444, 19.822], [7.468, 3.415, 18.454], [4.842, 8.574, 23.223], [10.282, 6.204, 20.004], [4.188, 1.513, 17.654], [1.342, 8.576, 23.226], [1.342, 4.797, 21.836], [6.529, 1.224, 19.939], [4.842, 10.044, 21.831], [8.342, 3.321, 23.22], [9.982, 3.474, 19.611], [8.343, 4.795, 21.834], [6.581, 8.555, 19.436], [8.162, 2.747, 16.433], [3.094, 2.029, 23.59], [3.097, 7.28, 23.599], [4.707, 6.511, 17.892], [6.593, 5.909, 22.125], [3.119, 0.898, 19.94], [10.178, 10.112, 18.262], [1.307, 6.207, 18.004], [4.84, 4.796, 21.835], [6.589, 7.281, 23.593], [6.592, 2.029, 23.588], [3.072, 6.223, 19.991], [1.365, 3.781, 18.088], [4.839, 7.321, 21.639], [3.342, 6.328, 12.555], [4.84, 2.07, 21.634], [10.089, 2.027, 23.593], [1.342, 10.045, 21.833], [3.092, 0.66, 22.119], [1.339, 7.323, 21.644], [6.58, 4.092, 16.158], [8.354, 2.047, 19.538], [8.344, 8.573, 23.225], [3.052, 4.916, 18.39], [3.091, 9.722, 23.646], [1.339, 2.072, 21.636], [4.841, 3.321, 23.22], [10.094, 9.72, 23.649], [10.09, 7.278, 23.602], [1.4, 7.631, 19.498], [10.092, 5.911, 22.128], [1.325, 2.31, 19.494], [1.341, 3.323, 23.222], [6.594, 0.658, 22.118], [3.091, 5.911, 22.127], [8.443, 7.745, 19.418], [1.972, 0.192, 13.601], [1.325, 1.006, 17.97], [6.87, 6.504, 16.475], [6.585, 5.24, 18.096], [4.899, 7.618, 19.629], [4.721, 2.21, 19.451], [6.592, 4.469, 23.648], [6.349, 5.981, 19.972], [4.252, 9.236, 16.95], [8.851, 1.272, 17.678], [1.343, 8.997, 17.87], [10.092, 4.468, 23.65], [3.004, 10.267, 18.107], [3.09, 4.469, 23.65], [0.474, 10.188, 13.76], [8.761, 8.848, 17.806], [10.262, 4.964, 18.362], [7.529, 6.848, 12.983], [6.343, 1.536, 15.863], [4.835, 4.05, 14.364], [1.994, 9.535, 12.491], [6.531, 8.988, 15.222], [8.494, 5.99, 18.385], [3.3, 4.409, 16.394], [8.676, 2.595, 14.534], [10.209, 8.781, 19.862], [9.848, 0.272, 14.494], [4.991, 5.632, 13.259], [4.551, 3.183, 16.038], [6.178, 0.164, 14.633], [6.979, 5.421, 15.389], [3.095, 9.345, 11.578], [6.985, 5.729, 13.914], [9.475, 4.216, 16.809], [4.485, 6.748, 14.758], [3.396, 1.939, 15.103]]}, "structure_after_r2SCAN": {"cell_angstrom": [10.5, 10.5, 29.0], "elements": "O Si O O O O Si O O O Si O O Si O O Si Si Si O O Si O O O Si Si O Si O O O Si O O Si Si O O Si O Si O Si O O O O Si Si O O Si O O Si O O Si O O O O O O O Si O O O Si O O O Hf O O O O O Hf O O Hf O O Hf O O O Hf O O O Hf O O O Hf O Hf O O O O O O O O O O O Hf O O Hf Hf Hf O O Hf O O Hf Hf Hf Hf Hf Hf Hf O O O Hf Hf Hf O O O O O O Hf O Be O Nb Be O O Be O O O O O O Nb Nb Nb Be O O O O O", "tags": "0100100010110011011101001011001101001001100010000001001000010111011011111122122211121122122121122121112221121222221121222221212221111111211112121111111111111111111111", "positions_angstrom": [[7.891, 5.193, 6.489], [9.204, 2.246, 10.828], [6.822, 0.282, 8.218], [1.609, 0.13, 8.169], [2.212, 4.323, 11.431], [0.536, 1.276, 6.047], [8.693, 3.921, 7.153], [8.406, 7.182, 8.19], [2.325, 0.917, 10.134], [0.491, 7.145, 8.082], [8.581, 4.972, 10.127], [7.952, 1.699, 9.965], [2.058, 3.404, 5.539], [9.74, 7.282, 9.129], [9.793, 6.005, 10.121], [6.843, 8.594, 10.05], [4.563, 2.6, 8.427], [3.274, 10.041, 10.152], [2.113, 5.959, 11.551], [7.209, 5.811, 10.269], [5.439, 8.671, 7.922], [8.931, 1.366, 13.783], [3.94, 5.146, 5.4], [1.858, 6.798, 5.809], [2.303, 6.499, 10.053], [4.308, 0.776, 6.099], [6.278, 7.133, 10.554], [0.498, 9.118, 12.671], [6.03, 9.64, 9.072], [7.02, 7.79, 6.016], [7.446, 0.672, 13.561], [3.353, 2.24, 12.457], [7.302, 1.797, 8.485], [9.994, 8.391, 10.316], [4.41, 7.724, 5.654], [0.564, 7.515, 6.486], [10.198, 7.856, 11.91], [9.622, 7.086, 5.858], [4.414, 2.258, 5.35], [3.596, 3.44, 11.387], [4.544, 0.315, 13.762], [1.221, 1.483, 8.971], [6.127, 2.892, 8.525], [3.434, 6.524, 6.136], [6.139, 7.122, 12.18], [3.928, 3.719, 7.473], [5.436, 10.142, 5.741], [4.317, 1.161, 7.69], [8.194, 6.815, 6.61], [3.628, 3.622, 5.884], [8.135, 2.38, 7.201], [0.759, 6.624, 12.128], [0.884, 2.815, 6.468], [3.536, 6.479, 7.746], [10.435, 1.892, 9.83], [1.424, 10.497, 6.547], [8.848, 4.271, 8.714], [2.868, 0.084, 5.811], [5.616, 8.594, 6.305], [8.865, 3.8, 11.195], [0.703, 9.109, 6.228], [8.805, 7.505, 12.598], [4.822, 4.391, 11.892], [4.88, 10.379, 9.95], [10.112, 3.799, 6.38], [3.957, 2.875, 9.909], [3.434, 7.219, 9.176], [1.507, 2.741, 7.984], [4.838, 6.906, 9.917], [9.476, 1.565, 12.258], [3.229, 1.297, 13.743], [3.053, 8.795, 9.084], [4.827, 4.162, 18.395], [3.073, 9.082, 19.67], [9.928, 1.002, 22.275], [8.18, 10.386, 21.988], [9.935, 1.224, 20.126], [6.428, 10.064, 23.8], [8.179, 7.663, 21.796], [8.176, 2.413, 21.788], [5.01, 7.936, 16.285], [2.92, 3.744, 19.968], [7.366, 3.75, 18.593], [4.677, 8.917, 23.377], [10.109, 6.516, 20.147], [4.05, 1.775, 17.784], [1.177, 8.918, 23.381], [1.176, 5.14, 21.99], [6.373, 1.567, 20.095], [4.677, 10.387, 21.985], [8.177, 3.664, 23.374], [9.835, 3.795, 19.756], [8.178, 5.138, 21.988], [6.386, 8.889, 19.6], [8.055, 3.023, 16.543], [2.929, 2.371, 23.744], [2.932, 7.623, 23.753], [4.518, 6.794, 18.028], [6.428, 6.252, 22.279], [2.955, 1.204, 20.079], [10.001, 10.41, 18.434], [1.137, 6.501, 18.149], [4.675, 5.139, 21.989], [6.424, 7.624, 23.748], [6.426, 2.372, 23.742], [2.907, 6.525, 20.137], [1.213, 4.08, 18.24], [4.674, 7.664, 21.793], [3.306, 6.4, 12.559], [4.675, 2.413, 21.788], [9.924, 2.37, 23.747], [1.177, 10.388, 21.988], [2.927, 1.002, 22.273], [1.174, 7.666, 21.798], [6.44, 4.333, 16.292], [8.202, 2.377, 19.685], [8.179, 8.916, 23.379], [2.906, 5.195, 18.533], [2.926, 10.064, 23.801], [1.174, 2.415, 21.791], [4.676, 3.664, 23.374], [9.929, 10.063, 23.804], [9.925, 7.621, 23.756], [1.222, 7.931, 19.647], [9.927, 6.254, 22.282], [1.169, 2.612, 19.639], [1.176, 3.666, 23.376], [6.429, 1.001, 22.273], [2.926, 6.254, 22.281], [8.246, 8.057, 19.57], [1.96, 0.265, 13.619], [1.162, 1.302, 18.119], [6.645, 6.755, 16.588], [6.434, 5.532, 18.23], [4.729, 7.913, 19.777], [4.557, 2.49, 19.599], [6.426, 4.812, 23.802], [6.215, 6.316, 20.104], [3.934, 9.465, 16.968], [8.701, 1.585, 17.832], [1.147, 9.282, 18.039], [9.927, 4.811, 23.804], [2.824, 10.543, 18.22], [2.925, 4.812, 23.804], [0.469, 10.249, 13.769], [8.562, 9.18, 17.977], [10.09, 5.271, 18.497], [7.495, 6.913, 13.03], [6.238, 1.788, 15.982], [4.721, 4.206, 14.468], [1.988, 9.608, 12.505], [6.362, 9.226, 15.472], [8.344, 6.324, 18.495], [3.195, 4.592, 16.54], [8.708, 2.662, 14.709], [10.021, 9.089, 20.028], [9.879, 0.336, 14.548], [4.931, 5.735, 13.31], [4.434, 3.362, 16.159], [6.096, 0.376, 14.783], [6.805, 5.67, 15.517], [3.076, 9.377, 11.585], [6.916, 5.875, 14.032], [9.342, 4.52, 16.921], [4.411, 6.912, 14.778], [3.325, 2.087, 15.16]]}, "run_times": ["melt and quench of 2 cells with the learned potential PET-MAD, 64 runs (166 atoms): 3,505 to 8,430 s each on 4 vCPUs (AMD EPYC).", "r²SCAN relaxation, 128 runs (166 atoms): 115 to 928 s each on 16 vCPUs (AMD EPYC, Intel Xeon).", "HSE06 single point, 4 runs (166 atoms): 408 to 660 s each on 16 vCPUs (AMD EPYC, Intel Xeon)."]}